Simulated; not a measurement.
{"formula": "CaAgPO4", "space_group": "Cmcm", "property": "surface energy and band edges", "of": {"face": "(1 1 2)", "termination": "O, with O at 0.94 Å beneath it as cut"}, "method": {"name": "r²SCAN on a slab, with HSE06 for the band edges that are marked so", "program": "dft", "known_error": "In our tests on ten faces, ionisation energies were on average 0.4 eV off in HSE06 and 0.8 in r²SCAN, and up to 1.1 and 1.7 too low (MgO), and seven faces' affinities 0.3 and 0.4 eV off on average, and up to 0.9 and 1.2; the surface energy is untested."}, "notes": ["The cut isn't flat, but goes round some atoms.", "The cut breaks 9.4 Ca–O (2.31 to 2.39 Å) and 6.3 Ag–O (2.34 Å) bonds per nm², besides 3.1 Ag–O (2.84 Å) contacts, for the two new faces together.", "The slab is bare and stoichiometric. A learned potential (PET-OMat) chose its cut and starting positions, from which r²SCAN relaxed it, with its middle held. A reconstruction may have been missed.", "The remaining notes are on the crystal's structure and ground state.", "r²SCAN puts Cu's and Ag's filled d levels too high, so such a compound's gap is typically 0.8 to 1.5 eV too narrow, and can close."], "caution": "Some of these results are doubtful; see the notes after them.", "values": {"surface_energy_J_per_m2": 0.72, "ionisation_energy_eV": 5.73, "electron_affinity_eV": 3.19, "ionisation_energy_hse06_eV": 6.59, "electron_affinity_hse06_eV": 2.8, "gap_at_face_eV": 2.54, "tensile_surface_stress_averaged_over_directions_N_per_m": 1.4, "outer_atoms_move_out_from_slab_middle_A": {"O": -0.53}}, "structure": {"cell": {"a": 5.625, "b": 9.147, "c": 6.992}, "sites": [["Ag", "4c", 0, 0.3144, 0.25], ["Ca", "4a", 0, 0, 0], ["P", "4c", 0, 0.6554, 0.25], ["O", "8f", 0, 0.2467, 0.5721], ["O", "8g", 0.2236, 0.5541, 0.25]], "relaxed_in": "r²SCAN", "starting_structure": "a calculated one, made by putting other elements into a structure from the Materials Project or the Crystallography Open Database and relaxing it with the learned potential PET-OMat", "slab": {"atoms": 84, "thickness_A": 16.9, "surface_cell": {"a": 5.37, "b": 11.87, "gamma": 92.5}}}, "ground_state": {"method": "r²SCAN", "program": "dft", "energy_above_hull_meV_per_atom": 21, "magnetic_order": "none"}, "notes_on_the_results": {"notes": ["Relaxing moves O atoms by up to 1.2 Å, so the values are of a face that has rearranged, and may no longer end as it was cut.", "Another cut of this face, which the learned potential puts about as low or lower, wasn't calculated to the end or failed a check."]}, "run_times": {"this_property": ["The learned potential PET-OMat, first guess at the structure, which DFT may not use (14 atoms): 9 s on 4 vCPUs (Intel Xeon).", "The learned potential PET-OMat, screening and relaxations of candidate slabs, 4 runs (at most 128 atoms): from 1.9 min (1 face) to 12 min (12 faces) on 16 vCPUs, summing to 22 min.", "r²SCAN relaxation in a fixed cell, 6 runs (cell with vacuum): from 19 s (84 atoms, 6 k-points, 5 steps) to 50 s (84 atoms, 6 k-points, 6 steps) on 16 vCPUs, summing to 3.7 min.", "r²SCAN relaxation in a fixed cell (42 atoms, 9 k-points, cell with vacuum, 6 steps): 4 s on one H100 GPU.", "r²SCAN single point, 9 runs (cell with vacuum): from 8 s (56 atoms, 6 k-points) to 64 s (84 atoms, 8 k-points) on 16 vCPUs, summing to 4.8 min.", "r²SCAN single point, 4 runs: from 9 s (14 atoms, 72 k-points) to 48 s (42 atoms, 6 k-points, cell with vacuum) on 4 vCPUs, summing to 1.9 min.", "r²SCAN single point with band energies, 3 runs (bands at 22 k-points, cell with vacuum): from 86 s (70 atoms, 12 k-points) to 2.2 min (84 atoms, 8 k-points) on 16 vCPUs (Intel Xeon), summing to 5.3 min.", "r²SCAN single point with band energies, 2 runs (14 atoms, bands at 1 k-point): 9 s (48 k-points) and 12 s (64 k-points) on 4 vCPUs (Intel Xeon).", "HSE06 single point with band energies (14 atoms, 64 k-points, bands at 2 k-points): 19 s on 16 vCPUs (AMD EPYC).", "HSE06 single point, 3 runs (6 k-points, cell with vacuum): from 41 s (42 atoms) to 2.4 min (56 atoms) on 16 vCPUs (Intel Xeon), summing to 5.2 min.", "Together these used 11 vCPU-hours and 4 s of an H100.", "These runs were for 4 cuts of its faces together."]}}